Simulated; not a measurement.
{"formula": "Ta(PO4)2", "space_group": "Pnma", "property": "refractive index and optical absorption", "method": {"name": "r²SCAN by independent particles, moved to HSE06's gap, without excitons, local fields, phonons or spin–orbit coupling", "program": "dft", "known_error": "We have no test on magnets, and in our tests on 54 other crystals with direct gaps over 1.2 eV, it missed the refractive index measured below the gap by 3% on average."}, "notes": ["The onsets share the error of HSE06's gap. We have no test on such magnets, and in our tests on 44 magnetic insulators of 3d metals HSE06 missed the measured gap by 0.7 eV on average.", "Coordinates of k are in the reciprocal axes of the conventional cell.", "The remaining notes are on the crystal's structure and ground state.", "Where the moments lie on non-metals, the gap in r²SCAN can be far narrower than a hybrid functional's.", "r²SCAN can choose the wrong magnetic order, or give one to a crystal that really has none."], "caution": "Some of these results are doubtful; see the notes after them.", "structure": {"cell": {"a": 15.151, "b": 5.256, "c": 7.567}, "sites": [["Ta", "4c", 0.1168, 0.25, 0.1563], ["P", "4c", 0.0111, 0.25, 0.7601], ["P", "4c", 0.3057, 0.25, 0.4041], ["O", "4c", 0.0324, 0.25, 0.9607], ["O", "4c", 0.0922, 0.25, 0.6484], ["O", "4c", 0.2114, 0.25, 0.3281], ["O", "4c", 0.3757, 0.25, 0.2569], ["O", "8d", 0.0501, 0.5168, 0.2711], ["O", "8d", 0.1841, 0.512, 1.0179]], "relaxed_in": "r²SCAN", "starting_structure": "a calculated one from the Alexandria database"}, "values": {"refractive_index_at_long_wavelengths": 2.27, "electronic_permittivity": 5.38, "refractive_index_at_589_nm": 1.27, "refractive_index_at_589_nm_by_polarisation": {"along a": 1.49, "along b": 0.6, "along c": 1.71}, "birefringence_at_long_wavelengths": 1.01, "birefringence_at_589_nm": 1.115, "abbe_number": null, "onset_of_direct_absorption_at_1_per_μm_eV": 1.07, "onset_above_band_gap_eV": 0.0, "onset_of_direct_absorption_at_10_per_μm_eV": 1.11, "direct_absorption_at_589_nm_per_μm": 5.3, "efficiency_of_an_ideal_solar_cell_0.5_μm_thick_by_direct_absorption_percent": 31.3}, "ground_state": {"method": "r²SCAN", "program": "dft", "energy_above_hull_meV_per_atom": 106, "magnetic_order": "ferromagnetic", "kind_of_order_is_decided_in_this_method": false}, "notes_on_the_results": {"notes": ["Every transition is moved up by 0.63 eV, which makes the least direct gap 1.07 eV, as in HSE06. That is also its band gap.", "The transition across r²SCAN's least direct gap, at the zone-boundary point k = (0, 0.5, 0), is weak: its Kane energy 2|p|²/m is 0.16 eV, as a mean over polarisations (0.00 along a, 0.43 along b and 0.04 along c). Several states lie at each end, and the Kane energy is summed over those at one end. No transition at that point up to 3.0 eV higher has a mean Kane energy of 1 eV. But absorption is strong just above that gap, so the transition across the least direct gap doesn't describe the edge.", "The polarisations' onsets lie close together: their spread, from where one reaches 1 per μm to where all do, is 0.07 eV.", "Up to 8 eV, the mean ε₂, smoothed by 0.1 eV, has 5 peaks, of which the lowest in energy and the most prominent are 9.0 at 1.2 eV, 0.86 at 2.6 eV, 3.4 at 6.4 eV and 2.3 at 7.5 eV.", "Light of 589 nm lies above the direct gap, so the index there is the real part of a complex one, which we haven't tested and which can change fast with the wavelength. The mean index rises by 0.2731 from 656 to 486 nm, for an Abbe number of 1.0, which doesn't count, since the crystal absorbs at or near those wavelengths.", "The mean indices, the absorption, its onsets and the efficiency are from n and k averaged over the three principal polarisations, whose permittivities are the eigenvalues of the complex tensor. The electronic permittivity is the mean of those eigenvalues in the static limit, and so needn't be the mean index squared. At 589 nm the three polarisations have indices of 0.60, 1.49 and 1.71, and coefficients 4πk/λ of 15, 0.49 and 0.73 per μm. Where the polarisations differ much, a real film or powder can be far from their mean, depending on its grains' size and orientation. Strong transitions at lower photon energies push at least one polarisation's ε₁ near or below zero there. Local fields and those transitions' lifetimes would move and weaken that resonance, so the values at this wavelength are only rough.", "Sunlight (AM1.5G) offers 44.9 mA/cm² above the band gap of 1.07 eV, of which a film 500 nm thick on a mirror, with no reflection at its front, absorbs 43.8. With only the radiative loss of a perfect absorber with that gap, a film's efficiency would be 31.3%. That is as uncertain as the absorption near the edge.", "The shift exceeds the gap that it corrects, so the strength of the absorption near the edge is uncertain. Where that absorption is strong, the index is uncertain too, even at long wavelengths. In a magnet one shift for all transitions is crude, and those within an ion's own shell, which colour many such crystals, are missing.", "The remaining notes are on the crystal's structure and ground state.", "The magnetic order is undecided, since the lowest states are too close to rank with confidence."]}, "run_times": {"this_property": ["HSE06 single point with band energies (44 atoms, 18 k-points, bands at 7 k-points, spin-polarised): 5.0 min on 32 vCPUs (Intel Xeon).", "r²SCAN single point with independent-particle optics (44 atoms, 64 k-points, 294 bands, k·p interpolation between the k-points, spin-polarised): 1.7 min on 16 vCPUs (AMD EPYC).", "r²SCAN single point with independent-particle optics (44 atoms, 64 k-points, 1 k-point for the optics, 70 empty bands, spin-polarised): 1.8 min on 16 vCPUs (Intel Xeon).", "Together these used 3.6 vCPU-hours."]}}